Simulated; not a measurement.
{"formula": "Rh7Sn3", "space_group": "C2/m", "property": "plasma frequency and Fermi velocity", "method": {"name": "r²SCAN", "program": "The DFT code and BoltzTraP2 26.3.1", "known_error": "In our tests on 28 metals, its plasma frequencies missed the measured ones by 13% in the median and were mostly too high, most of all in the magnets Fe and FeSn, at 1.7 and 2.6 times the measured."}, "notes": ["BoltzTraP2 interpolated the bands from 2731 irreducible k-points. The sums over the Fermi surface are at 300 K, without spin–orbit coupling. The plasma frequency is Drude's, unscreened. All electrons are taken to have one mean free path λ, which isn't calculated. Correlations that make electrons heavier are left out."], "values": {"plasma_frequency_eV": 2.76, "rms_fermi_velocity_1e5_m_per_s": 2.83, "resistivity_times_mean_free_path_1e-16_ohm_m2": 19.8, "lowest_plasma_frequency_eV": 2.39, "highest_plasma_frequency_eV": 2.94, "resistivity_times_mean_free_path_along_best_axis_1e-16_ohm_m2": 17.4, "resistivity_times_mean_free_path_along_worst_axis_1e-16_ohm_m2": 26.4}, "structure": {"cell": {"a": 14.252, "b": 4.043, "c": 5.57, "beta": 105.65}, "sites": [["Rh", "2a", 0, 0, 0], ["Rh", "4i", 0.2036, 0, 0.6193], ["Rh", "4i", 0.3939, 0, 0.1813], ["Rh", "4i", 0.4043, 0, 0.6814], ["Sn", "2c", 0, 0, 0.5], ["Sn", "4i", 0.1915, 0, 0.1293]], "relaxed_in": "r²SCAN", "starting_structure": "a calculated one from the Alexandria database"}, "ground_state": {"method": "r²SCAN", "program": "dft", "energy_above_hull_meV_per_atom": 30, "magnetic_order": "none"}, "notes_on_the_results": {"notes": ["The plasma frequency is 2.94 eV along b, 2.93 at 10° from c and 2.39 at 10° from the normal to the bc plane, with a root mean square of 2.76. On their own k-mesh, these sums have 0.56 states per eV and atom at the Fermi level.", "The resistivity times λ is 17.4 × 10⁻¹⁶ Ω m² at 7° from c, 17.9 along b and 26.4 at 7° from the normal to the bc plane, with a harmonic mean of 19.8."]}, "run_times": {"this_property": ["r²SCAN single point with band energies, 9 runs (10 atoms, 315 k-points): from 12 s (bands at 320 k-points) to 28 s (bands at 1,101 k-points) on 16 vCPUs (AMD EPYC), summing to 3.0 min.", "BoltzTraP2, band interpolation and Boltzmann transport, 4 runs (10 atoms, 7 bands): from 3 s (152 irreducible k-points) to 43 s (2,731 irreducible k-points) on 4 vCPUs (AMD EPYC), summing to 59 s.", "Together these used 53 vCPU-minutes."]}}